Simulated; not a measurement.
{"formula": "Hf2CoIrSb2", "space_group": "Pm", "property": "Mössbauer parameters", "of": {"nucleus": "193Ir"}, "method": {"name": "r²SCAN", "program": "dft", "known_error": "These runs use's own PAW data, which differ from the ground state's."}, "notes": ["Spin–orbit coupling is left out, which can move the gradients at and beside Hf, Ir and Sb. In our tests it moved some heavy elements' by next to nothing, and Bi's in Bi₂Se₃ by over half.", "The remaining notes are on the crystal's structure and ground state.", "r²SCAN puts the magnetic metals Cr, Fe and Co too low in energy beside many of their compounds, so one that has been made can seem unstable, most of all where that element is among its competing phases.", "With spin–orbit coupling a gap in r²SCAN is usually too narrow, so it needn't be nearer the real one than the gap without."], "caution": "The crystal's structure or ground state is in some doubt; see the notes after the results.", "values": {"sites": {"Ir1": {"isomer_shift_mm_per_s": 0.52, "quadrupole_splitting_mm_per_s": 0.81, "Vzz_1e21_V_per_m2": 5.09, "asymmetry": 0.41, "Vzz_axis": "along c (along its bonds to Hf and Sb)"}, "Ir2": {"isomer_shift_mm_per_s": 0.55, "quadrupole_splitting_mm_per_s": 0.15, "Vzz_1e21_V_per_m2": 0.98, "asymmetry": 0.34, "Vzz_axis": "along a"}, "Ir3": {"isomer_shift_mm_per_s": 0.54, "quadrupole_splitting_mm_per_s": -0.13, "Vzz_1e21_V_per_m2": -0.8, "asymmetry": 0.71, "Vzz_axis": "along its bonds to Hf and Sb"}, "Ir4": {"isomer_shift_mm_per_s": 0.51, "quadrupole_splitting_mm_per_s": 0.77, "Vzz_1e21_V_per_m2": 4.87, "asymmetry": 0.36, "Vzz_axis": "along its bonds to Hf and Sb"}}, "mean_isomer_shift_mm_per_s": 0.53}, "structure": {"cell": {"a": 7.57, "b": 4.362, "c": 14.467, "beta": 99.87}, "sites": [["Hf", "1a", 0, 0, 0], ["Hf", "1a", 0.2432, 0, 0.751], ["Hf", "1a", 0.4921, 0, 0.5025], ["Hf", "1a", 0.7464, 0, 0.2433], ["Hf", "1b", 0.0041, 0.5, 0.5034], ["Hf", "1b", 0.2451, 0.5, 0.2434], ["Hf", "1b", 0.5001, 0.5, 0.0033], ["Hf", "1b", 0.7569, 0.5, 0.755], ["Co", "1a", 0.1851, 0, 0.565], ["Co", "1a", 0.6869, 0, 0.061], ["Co", "1a", 0.9389, 0, 0.8158], ["Co", "1b", 0.1853, 0.5, 0.0604], ["Ir", "1a", 0.4335, 0, 0.31], ["Ir", "1b", 0.4369, 0.5, 0.8148], ["Ir", "1b", 0.6867, 0.5, 0.5655], ["Ir", "1b", 0.9354, 0.5, 0.3107], ["Sb", "1a", 0.1236, 0, 0.3802], ["Sb", "1a", 0.3707, 0, 0.1182], ["Sb", "1a", 0.6342, 0, 0.8793], ["Sb", "1a", 0.8827, 0, 0.6305], ["Sb", "1b", 0.1183, 0.5, 0.8784], ["Sb", "1b", 0.3649, 0.5, 0.6249], ["Sb", "1b", 0.6232, 0.5, 0.3754], ["Sb", "1b", 0.8724, 0.5, 0.1182]], "relaxed_in": "r²SCAN", "starting_structure": "a calculated one from the Open Quantum Materials Database"}, "ground_state": {"method": "r²SCAN", "program": "dft", "energy_above_hull_meV_per_atom": 19, "magnetic_order": "none"}, "notes_on_the_results": {"notes": ["The parameters are for atoms at rest. Velocities are for the γ ray of 73 keV. The splitting has the sign of eQVzz, for the ground level's tabulated quadrupole moment Q of +751 mb (Stone, IAEA, INDC(NDS)-0833, 2021). A site's number counts its element's sites in the structure's order.", "By Löwdin's projections in the DFT code, Ir1's d orbitals hold 8.15 electrons, and dxy + dx²−y² − (dxz + dyz)/2 − dz² is +0.02, with z along the axis of Vzz; Ir2's d orbitals hold 8.14 electrons, and dxy + dx²−y² − (dxz + dyz)/2 − dz² is +0.01, with z along the axis of Vzz; Ir4's d orbitals hold 8.15 electrons, and dxy + dx²−y² − (dxz + dyz)/2 − dz² is +0.02, with z along the axis of Vzz. These counts move charge from anions to cations, so they compare only between sites with like neighbours, and to about 0.03 electron. A positive imbalance makes Vzz more positive, but uneven p orbitals, which aren't counted, often outweigh it.", "The isomer shift is against Ir metal, from the density at the nucleus by a straight line that is fitted to the measured shifts of 7 sites. So few sites make the known error itself unsure, and five of them are complex ions, which we calculated in salts of our own choice.", "The remaining notes are on the crystal's structure and ground state.", "The ground state's band edges weren't searched for again with spin–orbit coupling, so its gap with that may be too wide.", "Without spin–orbit coupling, a narrow gap in r²SCAN of a compound of Sb, Te, Hg or Tl can be too wide as well as too narrow."]}, "run_times": {"this_property": ["r²SCAN single point with electric field gradients (24 atoms, 80 k-points): 4.1 min on 4 vCPUs (Intel Xeon).", "r²SCAN single point (24 atoms, 80 k-points): 62 s on 16 vCPUs (AMD EPYC).", "Together these used 33 vCPU-minutes."]}}